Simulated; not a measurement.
{"formula": "K2CdCr2O8·2H2O", "space_group": "P-1", "property": "electric field gradients and quadrupole couplings", "method": {"name": "r²SCAN", "program": "dft", "known_error": "In our tests on 74 crystals, 83 quadrupole couplings of various elements lay typically 10% from the measured ones, and within 25% four times in five, though small ones can be far off."}, "notes": ["The gradients are for atoms at rest. Vzz is the tensor's principal value of largest size. A coupling is the size of eQVzz/h, for the isotope's tabulated quadrupole moment Q (Stone, IAEA, INDC(NDS)-0833, 2021). A site's number counts its element's sites in the structure's order.", "Our tests had no ²H. Where water or a CH₃, NH₃ or NH₄ group turns, a measured coupling is an average, and can be far smaller.", "The remaining notes are on the crystal's structure and ground state.", "In a chromate or an alkali metal's vanadate, the gap in r²SCAN can be too wide, as four were by 15 to 23% in our tests."], "caution": "Some of these results are doubtful; see the notes after them.", "structure": {"cell": {"a": 5.906, "b": 6.417, "c": 7.573, "alpha": 109.42, "beta": 96.54, "gamma": 109.66}, "sites": [["K", "2i", 0.3532, 0.7043, 0.241], ["Cd", "1a", 0, 0, 0], ["Cr", "2i", 0.3234, 0.6531, 0.7595], ["O", "2i", 0.0681, 0.9727, 0.2895], ["O", "2i", 0.1101, 0.6805, 0.8799], ["O", "2i", 0.2395, 0.366, 0.6202], ["O", "2i", 0.355, 0.8118, 0.6314], ["O", "2i", 0.4103, 0.26, 0.0829], ["H", "2i", 0.0621, 0.1474, 0.6832], ["H", "2i", 0.1254, 0.1276, 0.4016]], "relaxed_in": "r²SCAN", "starting_structure": "a calculated one from the Open Quantum Materials Database"}, "values": {"sites": {"K": {"Vzz_1e21_V_per_m2": 1.06, "asymmetry": 0.48, "Vzz_axis": "towards a neighbouring O", "isotope": "39K", "quadrupole_coupling_size_MHz": 1.55, "highest_NQR_line_MHz": 0.805}, "Cd": {"Vzz_1e21_V_per_m2": -3.64, "asymmetry": 0.92}, "Cr": {"Vzz_1e21_V_per_m2": -1.14, "asymmetry": 0.8, "isotope": "53Cr", "quadrupole_coupling_size_MHz": 4.15, "highest_NQR_line_MHz": 2.28}, "O1": {"Vzz_1e21_V_per_m2": -13.0, "asymmetry": 0.74, "isotope": "17O", "quadrupole_coupling_size_MHz": 8.02, "highest_NQR_line_MHz": 2.21}, "O2": {"Vzz_1e21_V_per_m2": 4.25, "asymmetry": 0.37, "isotope": "17O", "quadrupole_coupling_size_MHz": 2.63, "highest_NQR_line_MHz": 0.769}, "O3": {"Vzz_1e21_V_per_m2": 4.28, "asymmetry": 0.22, "isotope": "17O", "quadrupole_coupling_size_MHz": 2.65, "highest_NQR_line_MHz": 0.788}, "O4": {"Vzz_1e21_V_per_m2": 2.32, "asymmetry": 0.13, "isotope": "17O", "quadrupole_coupling_size_MHz": 1.44, "highest_NQR_line_MHz": 0.429}, "O5": {"Vzz_1e21_V_per_m2": 4.55, "asymmetry": 0.2, "isotope": "17O", "quadrupole_coupling_size_MHz": 2.82, "highest_NQR_line_MHz": 0.838}, "H1": {"Vzz_1e21_V_per_m2": 3.2, "asymmetry": 0.14, "isotope": "2H", "quadrupole_coupling_size_MHz": 0.221, "highest_NQR_line_MHz": 0.174}, "H2": {"Vzz_1e21_V_per_m2": 3.25, "asymmetry": 0.14, "isotope": "2H", "quadrupole_coupling_size_MHz": 0.224, "highest_NQR_line_MHz": 0.176}}}, "ground_state": {"method": "r²SCAN", "program": "dft", "energy_above_hull_meV_per_atom": 0, "magnetic_order": "none"}, "notes_on_the_results": {"notes": ["Where the asymmetry is near 1, Vzz's sign and axis say little."]}, "run_times": {"this_property": ["r²SCAN single point with electric field gradients (19 atoms, 160 k-points): 12 s on 16 vCPUs (AMD EPYC)."]}}